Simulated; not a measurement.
{"property": "core-level binding energies and their shifts (XPS)", "surface": "Mo(110), with half a layer of O in threefold hollows (2×1)", "species": "pyridine (pyridine), adsorbed whole. Its N is bonded to 2 Mo of the surface.", "structure_from": "r²SCAN+rVV10 in our DFT code relaxed it, after a search with a learned potential. It's the lowest structure found in which the adsorbate stays whole, and its reactions, which may lead lower, weren't searched for. In that functional it lies at -1.30 eV from the clean slab and the free adsorbate.", "series": ["Core levels after adsorption of aromatic rings on Mo(110), with half a layer of O in threefold hollows (2×1), changing the ring", "Core levels after adsorption of pyridine on metals with adsorbed O, changing the metal, with its usual cover of O", "Core levels after adsorption of pyridine on the metals, nitrides and oxides that meet in selective deposition, changing the surface"], "slab": "The slab was cut from the bulk crystal, with 4 atomic layers. The lowest 2 are held at the bulk's places. Here its cell has 64 Mo, 8 O, 5 C, N and 5 H in all, on 1.12 nm², which makes 0.89 of the added species per nm². The pattern of O is borrowed from W(110).", "definition": "A binding energy is the energy that takes one electron out of that atom's core shell, with the other electrons relaxed and the nuclei held, as in the main line of an X-ray photoelectron spectrum (XPS). It counts from the Fermi level. For a shift from a gas, the clean face's work function is added. A shift is this line less the other, so that a positive one is a higher binding energy. Its initial-state part is the change in the depth of the shell's Kohn–Sham level without a hole, and its final-state part is the rest, which is negative where the hole is better screened. Satellites, multiplets and vibrations are left out.", "method": "Plane-wave PAW DFT in VASP 6.6.1, in r²SCAN, RPBE and PBEsol, all on that one structure, with a cutoff of 450 eV, real-space projectors, Gaussian smearing of 0.15 eV, a Γ-centred 3×3 mesh, and the Coulomb kernel cut off across the vacuum. The PAW files are Mo_sv, O, C, N_GW and H. Each energy is the difference of two self-consistent total energies, with and without the hole (ΔSCF). The hole is spherical and has no spin, and the rest of the core is frozen. The runs have no spin. The electron goes to the Fermi level. Our own classical correction, for a charge and its mirror image with the calculated dipole, takes out the repulsion of the hole's periodic images. Charges are Bader's, from critic2, and count the hole's own. They're only a rough guide to a shift, since a hole makes its atom's basin swell, and the border between two atoms of one element moves easily. So a species' gain of Bader electrons overstates what the hole draws from the slab, most of all where its atom is bonded to the surface. A bond here is a distance within about 0.4 Å of the sum of two covalent radii.", "scale": "The calculation gives only differences, so each functional is made to match one measured line of each element, which no shift depends on: N 1s at 405.52 eV in NH3 gas (as given by Jana and Herbert, 2023); C 1s at 290.84 eV in CH4 gas (as given by Wang and Chong, 2025); Mo 3d5/2 at 227.9 eV from the Fermi level in molybdenum (as given by the X-Ray Data Booklet).", "known_errors": "Our lab check was on faces of metals, clean and with atoms or small molecules. r²SCAN missed 19 measured shifts of the substrate's own top atoms by 0.07 eV on average, or 20% of their mean size (RPBE by 0.06 eV and PBEsol by 0.06 eV), and by 0.1 at most, and had the right sign in 15 of the 15 of 0.2 eV or more. It missed 34 binding energies by 0.20 eV on average, or 0.05% (RPBE by 0.26 eV and PBEsol by 0.27 eV), and by 0.7 at most. In a change of those from one species or surface to another it missed by 0.29 eV, or 23% of the changes' mean size. That met our own marks. It had no case like this one, with such a species on this sort of substrate, so these values' errors may be larger. On the molecules by which we chose the PAW files, r²SCAN's shifts differed on average from those of all-electron PySCF, whose whole core relaxes, by 0.04 eV for N (1%; 8 molecules; 0.02 eV in the final-state part alone), 0.05 eV for C (1%; 10 molecules; 0.03 eV in the final-state part alone) and 0.17 eV for Mo (3%; 4 molecules; 0.04 eV in the final-state part alone). In tests on Al, Cu or Ru, a line moved by 0.02 eV on average and 0.07 at most with the holes twice as far apart, at the same coverage (6 holes, in PBEsol); by 0.01 eV on average and 0.02 at most with a finer k-mesh (6 holes, in PBEsol); by 0.04 eV on average and 0.14 at most with a cutoff of 600 eV and exact projectors (6 holes, in r²SCAN). At the top of a tall species the holes' distance moved one by 0.11 eV. No thicker slab of a metal was tested. No shift of a surface species from a free molecule was checked against measurements, and such a one also has the error of the face's vacuum level. The lines are for this coverage, and include the field of the species in the other cells. In three PBEsol tests outside metals, a quarter of the coverage moved a line by 0.14 to 0.37 eV, or 14 to 27% of the species' change to the vacuum level. A line also depends on its structure: bonds 0.02 Å shorter moved one molecule's Hf 4f by 0.22 eV.", "substrate": {"about": "Its own lines are of a hole in a supercell of 64 atoms of the bulk crystal, at the slab's calculated lattice. The scales' crystals have lattices of their own, so even a pure metal's line can differ a little from the one that sets its scale.", "binding_energy_eV": {"Mo 3d5/2": {"r²SCAN": 227.9, "RPBE": 227.9, "PBEsol": 227.9}}, "clean_face's_work_function_eV": {"r²SCAN": 5.09, "RPBE": 4.9, "PBEsol": 5.16}, "work_function_with_the_species_in_r²SCAN_eV": 3.83}, "lines": [{"line": "N 1s", "atom": "N1", "which_is": "N in pyridine, bonded to 2 C, and to 2 Mo of the surface", "atoms_like_it_with_itself": 1, "bond_lengths_ang": {"C": [1.35, 1.35], "surface Mo": [2.34, 2.57]}, "height_over_the_clean_face's_outermost_heavy_atom_ang": 1.0, "binding_energy_eV": {"r²SCAN": 399.29, "RPBE": 399.21, "PBEsol": 399.38}, "shifts": [{"from": "free pyridine's N bonded to 2 C", "eV": {"r²SCAN": -0.2, "RPBE": -0.37, "PBEsol": -0.14}, "initial-state_part_in_r²SCAN_eV": 3.09, "final-state_part_in_r²SCAN_eV": -3.29}], "in_r²SCAN": {"bader_charge_without_and_with_the_hole_e": [-1.35, -1.26], "species'_gain_of_bader_electrons_with_the_hole": 0.89, "correction_for_the_hole's_images_already_included_eV": 0.0}}, {"line": "C 1s", "atom": "C2", "which_is": "C in pyridine, bonded to H, N and C", "atoms_like_it_with_itself": 2, "bond_lengths_ang": {"H": [1.09], "N": [1.35], "C": [1.38]}, "height_over_the_clean_face's_outermost_heavy_atom_ang": 1.6, "binding_energy_eV": {"r²SCAN": 285.13, "RPBE": 285.0, "PBEsol": 285.11}, "shifts": [{"from": "free pyridine's C bonded to H, N and C", "eV": {"r²SCAN": -1.12, "RPBE": -1.31, "PBEsol": -1.13}, "initial-state_part_in_r²SCAN_eV": 2.05, "final-state_part_in_r²SCAN_eV": -3.17}], "in_r²SCAN": {"bader_charge_without_and_with_the_hole_e": [0.52, -0.78], "species'_gain_of_bader_electrons_with_the_hole": 0.88, "correction_for_the_hole's_images_already_included_eV": 0.0}}, {"line": "C 1s", "atom": "C3", "which_is": "C in pyridine, bonded to H and 2 C", "atoms_like_it_with_itself": 3, "bond_lengths_ang": {"H": [1.08], "C": [1.38, 1.39]}, "height_over_the_clean_face's_outermost_heavy_atom_ang": 2.7, "binding_energy_eV": {"r²SCAN": 284.69, "RPBE": 284.59, "PBEsol": 284.66}, "shifts": [{"from": "free pyridine's C bonded to H and 2 C (the one at 290.70 eV in r²SCAN, 1.39 and 1.39 Å from its heavy neighbours)", "eV": {"r²SCAN": -0.92, "RPBE": -1.13, "PBEsol": -0.99}, "initial-state_part_in_r²SCAN_eV": 1.72, "final-state_part_in_r²SCAN_eV": -2.64}], "in_r²SCAN": {"bader_charge_without_and_with_the_hole_e": [0.0, -1.26], "species'_gain_of_bader_electrons_with_the_hole": 0.83, "range_of_the_like_atoms'_initial-state_shifts_from_this_one_eV": [-0.03, 0.25], "correction_for_the_hole's_images_already_included_eV": -0.02}}, {"line": "Mo 3d5/2", "atom": "Mo4", "which_is": "surface Mo bonded to 2 O and 10 Mo, and to N of the species", "atoms_like_it_with_itself": 1, "bond_lengths_ang": {"O": [2.05, 2.08], "Mo": "2.58 to 3.25", "species N": [2.34]}, "height_over_the_clean_face's_outermost_heavy_atom_ang": -1.0, "binding_energy_eV": {"r²SCAN": 228.41, "RPBE": 228.36, "PBEsol": 228.36}, "shifts": [{"from": "the substrate's own line", "eV": {"r²SCAN": 0.51, "RPBE": 0.47, "PBEsol": 0.47}, "initial-state_part_in_r²SCAN_eV": 0.58, "final-state_part_in_r²SCAN_eV": -0.07}], "in_r²SCAN": {"bader_charge_without_and_with_the_hole_e": [0.79, 0.33], "correction_for_the_hole's_images_already_included_eV": 0.0}}, {"line": "Mo 3d5/2", "atom": "Mo5", "which_is": "surface Mo bonded to O and 10 Mo, and to N of the species", "atoms_like_it_with_itself": 1, "bond_lengths_ang": {"O": [2.04], "Mo": "2.58 to 3.18", "species N": [2.57]}, "height_over_the_clean_face's_outermost_heavy_atom_ang": -1.1, "binding_energy_eV": {"r²SCAN": 228.11, "RPBE": 228.06, "PBEsol": 228.07}, "shifts": [{"from": "the substrate's own line", "eV": {"r²SCAN": 0.21, "RPBE": 0.17, "PBEsol": 0.17}, "initial-state_part_in_r²SCAN_eV": 0.34, "final-state_part_in_r²SCAN_eV": -0.13}], "in_r²SCAN": {"bader_charge_without_and_with_the_hole_e": [0.46, 0.02], "correction_for_the_hole's_images_already_included_eV": 0.0}}], "agreement_of_the_functionals": {"shifts_whose_sign_they_agree_on": 5, "shifts_whose_sign_they_disagree_on": 0, "their_mean_span": "0.14 eV, or 24% of the shifts' mean size"}, "clean_face's_top_atoms'_binding_energies_in_r²SCAN_eV": ["Mo bonded to 2 O and 10 Mo, 1.1 Å deep: 228.29", "Mo bonded to O and 10 Mo, 1.2 Å deep: 228.05", "Mo bonded to 14 Mo, 3.4 Å deep: 228.01"], "structure": {"about": "In Å, with z along the outward normal. The atoms with lines are numbered, and the rest of the species and the slab's nearest atoms follow.", "cell_ang": [[10.891, 0.0, 0.0], [-3.63, 10.268, 0.0], [0.0, 0.0, 22.0]], "atoms": ["N1 0.00 0.00 0.00", "C2 0.18 1.21 0.57", "C3 1.44 -0.93 1.69", "Mo4 -1.17 -0.17 -2.02", "Mo5 1.40 -0.11 -2.15", "C 1.69 0.34 2.20", "C 0.58 -1.06 0.61", "C 1.01 1.42 1.65", "H 2.37 0.47 3.03", "H 1.91 -1.81 2.10", "H 0.30 -2.04 0.24", "H -0.37 2.04 0.12", "H 1.14 2.43 2.03", "O 2.85 0.75 -1.00", "O -2.66 0.78 -0.99", "O -1.76 -1.89 -1.00", "Mo 0.48 2.53 -2.23", "Mo -0.33 -2.77 -2.17", "Mo 2.41 1.13 -4.34", "Mo 2.30 -2.65 -2.21", "Mo 0.56 -1.42 -4.39", "Mo -2.13 2.38 -2.15", "Mo -0.34 1.12 -4.38", "Mo -2.15 -1.45 -4.36", "Mo 4.25 -0.19 -2.13", "O 1.93 3.32 -1.02", "Mo -4.04 -0.08 -2.20", "O -0.82 -4.39 -1.02", "O 3.72 -1.82 -1.01", "Mo 3.33 2.37 -2.14", "Mo 3.30 -1.43 -4.34", "Mo -3.15 -2.64 -2.22", "Mo -3.04 1.12 -4.34"]}, "run_times": ["the ground state of a slab in VASP, in PBEsol and then RPBE and then r²SCAN (83 atoms): 3,647 s on 16 vCPUs (AMD EPYC).", "a core hole of a slab in VASP, in PBEsol and then RPBE and then r²SCAN, 5 runs (83 atoms): 2,290 to 4,838 s each on 16 vCPUs (AMD EPYC, Intel Xeon)."]}